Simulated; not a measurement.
{"formula": "Y3MnCo3", "space_group": "C2/m", "property": "magnetic ground state among collinear orders", "method": {"name": "r²SCAN", "program": "dft", "known_error": "On metals of V to Ni other than oxides and halides in our tests, it told rightly whether a magnet has a net moment or is an antiferromagnet in 82 of 96, made strong magnets' net moments 14% too large on average, and gave moments to 13 of 22 that have no magnetic order. Its competing phases and elements may have used any of our builds. Put on one zero, their energies agreed within 0.13 meV per atom in nine of ten, but about one magnetic run in fifty ended in another state."}, "notes": ["The moments are spins alone, and a site's is that within a sphere whose radius is about 0.4 of its atom's shortest bond.", "A label such as Y1 counts that element's sites, in the structure's order.", "r²SCAN puts the magnetic metals Cr, Fe and Co too low in energy beside many of their compounds, so one that has been made can seem unstable, most of all where that element is among its competing phases.", "Plain r²SCAN's moments in the antiferromagnetic metals that we tested were about right where the measured ones are large, but 1 to 2 μB too high where those are about 2 μB or less. Plain r²SCAN also gives moments, small or large, to many metals that have no magnetic order."], "caution": "Some of these results are doubtful; see the notes after them.", "structure": {"cell": {"a": 10.695, "b": 4.114, "c": 13.345, "beta": 110.47}, "sites": [["Y", "4i", 0.0175, 0, 0.3743], ["Y", "4i", 0.1085, 0, 0.9228], ["Y", "4i", 0.2375, 0, 0.2307], ["Mn", "4i", 0.2552, 0, 0.5814], ["Co", "4i", 0.3854, 0, 0.4595], ["Co", "4i", 0.415, 0, 0.9215], ["Co", "4i", 0.4588, 0, 0.7695]], "relaxed_in": "r²SCAN", "starting_structure": "a calculated one from the Alexandria database"}, "values": {"magnetic_order": "antiferromagnetic", "kind_of_order_is_decided_in_this_method": true, "net_moment_μB_per_formula_unit": 0.0, "site_moments_μB": {"Y1": [0.1, -0.1], "Y2": [0.04, -0.04], "Y3": [0.11, -0.11], "Mn": [3.51, -3.51], "Co1": [1.1, -1.1], "Co2": [1.5, -1.5], "Co3": [1.46, -1.46]}, "list_of_orders": [{"order": "the ground state's order (spins opposed in none of the Co1–Co1 pairs at 2.31 Å, 1/3 of the Co1–Mn pairs at 2.49 Å, none of the Co3–Mn pairs at 2.69 Å and none of the Mn–Mn pairs at 5.12 Å)", "energy_meV_per_magnetic_atom": -35}, {"order": "spins opposed in none of the Co1–Co1 pairs at 2.31 Å, 1/3 of the Co1–Mn pairs at 2.49 Å, none of the Co3–Mn pairs at 2.69 Å and all of the Mn–Mn pairs at 5.12 Å", "energy_meV_per_magnetic_atom": -27}, {"order": "spins opposed in all of the Co1–Co1 pairs at 2.31 Å, none of the Co1–Mn pairs at 2.49 Å, all of the Co3–Mn pairs at 2.69 Å and all of the Mn–Mn pairs at 5.12 Å", "energy_meV_per_magnetic_atom": -1.9}, {"order": "parallel spins", "energy_meV_per_magnetic_atom": 0}]}, "ground_state": {"method": "r²SCAN", "program": "dft", "energy_above_hull_meV_per_atom": 62}, "notes_on_the_results": {"notes": ["By their coarse meshes of k-points, the list's energies can be several meV off.", "Spins are parallel out to 2.31 Å, and opposed in 1/3 of the Co1–Mn pairs at 2.49 Å and in none of the Co3–Mn pairs at 2.69 Å. The spins form (010) layers 2.1 Å apart, two up and two down.", "This is the lowest state found from 55 collinear starts. The list's distances and energies, per Mn or Co atom, are from rougher runs with fewer k-points, on one structure close to the final one. With the two compared states relaxed and with the full k-points, this state lies 29 meV per Mn or Co atom below parallel spins. The list leaves out further states, from +18.9 up.", "In its magnetic order, a distortion shifts atoms by up to 0.06 Å, which is averaged out in the structure that is given."]}}